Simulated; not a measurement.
{"formula": "RbZn2(HPO4)(PO4)", "space_group": "P-1", "property": "point defect", "of": {"defect": "interstitial H"}, "method": {"name": "r²SCAN supercell at one k-point, searched from several starting structures in PBEsol, corrected for its size, and set against HSE06's band edges", "program": "VASP 6.6.1, with our DFT code for the band edges and the permittivity, and pydefect 0.10.1 for the correction", "known_error": "Hydrogen's levels were 0.07 eV from measured ones on average in eight semiconductors, though in wide gaps it came out deep where a shallow state is also seen; formation energies were 0.5 eV off for Schottky and Frenkel pairs, nearly all in halides, and a like calculation of neutral oxygen vacancies was 0.8 eV off."}, "notes": ["Only its likeliest places were calculated, so a lower one may have been missed. Only the nearest neighbours are listed, so longer bonds may be left out. HSE06 often makes so wide a gap too narrow, by a few tenths of an eV or, in the widest, by over 2 eV, so levels may lie further from one edge or both than is given, and one just inside the true gap may be missed. The edges' error also passes into the formation energies of charged states, and of those with a shallow or localised carrier.", "The remaining notes are on the crystal's structure and ground state.", "The gap in r²SCAN is typically 20 to 30% too narrow, by our tests."], "structure": {"cell": {"a": 5.237, "b": 8.87, "c": 9.76, "alpha": 75.36, "beta": 77.3, "gamma": 73.74}, "sites": [["Rb", "2i", 0.2079, 0.2064, 0.3213], ["Zn", "2i", 0.1144, 0.1166, 0.7734], ["Zn", "2i", 0.3094, 0.3887, 0.8883], ["H", "2i", 0.44, 0.5797, 0.5963], ["P", "2i", 0.17, 0.7443, 0.9506], ["P", "2i", 0.3876, 0.7471, 0.3862], ["O", "2i", 0.0282, 0.2686, 0.9021], ["O", "2i", 0.0706, 0.9046, 0.8528], ["O", "2i", 0.0849, 0.7971, 0.3863], ["O", "2i", 0.1475, 0.6116, 0.8823], ["O", "2i", 0.4285, 0.6951, 0.5493], ["O", "2i", 0.4557, 0.7265, 0.9757], ["O", "2i", 0.4732, 0.3983, 0.6844], ["O", "2i", 0.4834, 0.1119, 0.6801]], "relaxed_in": "r²SCAN", "starting_structure": "a measured one from the Crystallography Open Database"}, "values": {"host_band_gap_eV": 5.96, "stable_charges": [1, -1], "transition_levels": [{"charges": "+1/-1", "above_valence_band_eV": 3.58, "below_conduction_band_eV": 2.38}], "formation_energy_with_fermi_level_at_valence_band_top_eV": {"+1": -1.76, "-1": 5.4}, "formation_energy_with_fermi_level_in_mid_gap_eV": 1.22, "growth_for_these_energies": {"favours_the_defect": "most", "chemical_potentials_from_elements_at_0_K_eV": {"H": -0.71}, "in_equilibrium_with": ["H₂ gas at 1000 K and 1 bar"]}, "opposite_growth": {"chemical_potentials_from_elements_at_0_K_eV": {"H": -1.13}, "in_equilibrium_with": ["O₂ gas at 1000 K and 1 bar", "solid RbZn₄(PO₄)₃ (structure by analogy)", "solid RbZnPO₄ from the Materials Project", "solid Rb₂Zn₃(P₂O₇)₂ from the Materials Project"], "adds_to_formation_energy_eV": 0.42}}, "ground_state": {"method": "r²SCAN", "program": "our DFT code", "energy_above_hull_meV_per_atom": 0, "magnetic_order": "none"}, "notes_on_the_results": {"notes": ["Charges from +1 to −1 were calculated, in a supercell of 84 atoms whose images lie 11.4 Å apart. There, at one mean-value k-point, away from Γ, VASP relaxed about 14 defect structures with PBEsol, and then, with r²SCAN, the best at each charge that the defect held. A relaxation stops, often at its first step in the second functional, once it is predicted to gain under 4 meV more in the first or 8 meV in the second, and that gain is counted. One that runs out of steps may have up to 50 meV left. The size correction (after Kumagai and Oba) uses a static permittivity of 5.0 to 5.9 by axis.", "Aligned by the mean electrostatic potential, HSE06's valence-band top lies 0.91 eV below r²SCAN's, and its conduction-band bottom 0.40 eV above r²SCAN's, whose gap is 4.65 eV with the supercell's settings. Unless it is said below, a deep level stays put while those edges move, so its depth changes by that edge's shift.", "The level (+1/−1) takes more than one electron at once (negative U), and there the charge 0 lies 1.19 eV higher.", "At a charge of +1, it has 1 O at 0.98 Å. At a charge of −1, it has 1 H at 0.79 Å, and one H atom has moved 2.1 Å towards it.", "With the Fermi level at the valence-band top, the formation energy is 3.02 eV at a charge of 0. By these runs that charge is never stable.", "H₂ and O₂ are taken as no richer than at 1000 K and 1 bar, and all else is at 0 K. Steam and hydrogen's other gaseous compounds are counted only as solids at 0 K, so in a crystal that hydrogen reduces easily the true formation energy is higher. With the Fermi level less than 1.76 eV above the valence-band top, or less than 0.56 eV below the conduction-band bottom, its energy is below zero, so it would form until it had pushed the Fermi level back.", "At −1 the search also started from H₂, which this H may form by taking one of the host's protons. Where that left a charge with several likely forms, r²SCAN relaxed each, and chose among them. A lower form that none of the starts leads to isn't ruled out."]}, "run_times": {"this_property": ["Our DFT code, r²SCAN single point (28 atoms, 24 k-points): 17 s on 4 vCPUs (AMD EPYC).", "Our DFT code, HSE06 single point with band energies (28 atoms, 18 k-points, bands at 1 k-point): 3.2 min on 16 vCPUs (AMD EPYC).", "Our DFT code, r²SCAN single point with band energies (28 atoms, 56 k-points, bands at 4 k-points): 9 s on 16 vCPUs (AMD EPYC).", "Our DFT code, r²SCAN DFPT Γ-point phonons, permittivity and Born charges with their ground state (28 atoms, 24 k-points, further k-points of its own for the field's response): 86 s on 16 vCPUs (AMD EPYC).", "pydefect, finite-size charge corrections, 14 runs: 2 to 4 s each on 4 vCPUs (AMD EPYC), summing to 34 s.", "Its runs, timed or not, include those on the perfect crystal, and any on an element, but not those behind its hull of competing phases."]}}